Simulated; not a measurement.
{"formula": "Eu5Re2O12", "space_group": "C2/m", "property": "orbital make-up of the electronic states", "method": {"name": "r²SCAN, with Löwdin's projections of the states", "program": "our DFT code", "known_error": "In our tests on 61 crystals, our DFT code and VASP agreed within 0.05 eV on a centre and 1 point on a share nine times in ten, but another choice of orbitals often changes a share by 10 to 60% of itself, and typically moves a centre by 0.1 eV, or by 0.3 for an early metal's d and 0.7 for a metal's p."}, "notes": ["Our DFT code projects the states on free atoms' orbitals, made orthogonal by Löwdin's method, and our own script averages over energy, so counts and shares are approximate.", "A shell's centre is the mean energy of the middle 80% of its filled states, over all its element's atoms, and its marks are the means around their 10% and 90% points. Its count includes its share of the bonds, so a formally empty shell has one too.", "What a shell has below the lowest energy that is counted, as in the 2s bands of N, O and F, is left out, so its count can be short.", "Energies are from the Fermi level, and states are counted down to −12 eV. A shell may have gaps between its marks, so its centre is a mean and needn't be a level. Weight in a distant band can pull a mark far out, and the centre too.", "Densities of states are of both spins, and are converged to about 5%, except beside narrow peaks and in dips. Those at the Fermi level are averaged over about 0.1 eV, so beside a steep edge they take in its tail.", "The rest of the states lies in shells that aren't named, such as most elements' outer s, or in no orbital, as between the atoms. Most metals' empty p shells aren't projected on, so their neighbours' counts and shares take in part of that weight.", "The d shell of Eu is wide enough to take in part of the neighbours' states, so its weight in the filled states and at the Fermi level can be too high.", "These states are calculated without spin–orbit coupling, which would split Eu 4f and Re 5d.", "The remaining notes are on the crystal's structure and ground state.", "r²SCAN can make the volume of a compound of divalent Eu 5% too small. It also binds trivalent Eu too weakly, by about 0.6 eV for each Eu atom beyond its usual error, in our test against measurement.", "r²SCAN can choose the wrong magnetic order in a metal."], "caution": "The crystal's structure or ground state is in some doubt; see the notes after the results.", "values": {"filled_shells": {"Eu 5d": {"electrons_per_atom": 1.1, "centre_eV": -3.98, "lower_mark_eV": -6.7, "upper_mark_eV": -2.4}, "Eu 4f": {"electrons_per_atom": 6.4, "centre_eV": -0.93, "lower_mark_eV": -1.8, "upper_mark_eV": -0.5}, "Re 5d": {"electrons_per_atom": 4.3, "centre_eV": -5.91, "lower_mark_eV": -8.1, "upper_mark_eV": -1.4}, "O 2p": {"electrons_per_atom": 4.8, "centre_eV": -4.23, "lower_mark_eV": -7.2, "upper_mark_eV": -2.4}}, "states_at_the_fermi_level_per_eV_per_atom": 0.7, "mean_states_per_eV_per_atom_in_ranges_from_the_fermi_level": {"−1.5 to 0 eV": 1.12, "−0.3 to 0 eV": 0.36, "0 to 0.3 eV": 0.55, "0 to 1.5 eV": 0.33}, "shares_at_the_fermi_level_percent": {"Eu 4f": 89, "O 2p": 6, "Re 5d": 3, "Eu 5d": 1, "the rest": 1}, "states_at_the_fermi_level_per_eV_per_atom_of_its_element": {"Eu 5d": 0.038, "Eu 4f": 2.36, "Re 5d": 0.18, "O 2p": 0.063}}, "structure": {"cell": {"a": 12.701, "b": 5.738, "c": 7.794, "beta": 108.04}, "sites": [["Eu", "2a", 0, 0, 0], ["Eu", "4i", 0.3061, 0, 0.1372], ["Eu", "4i", 0.3154, 0, 0.6807], ["Re", "4h", 0, 0.2197, 0.5], ["O", "4i", 0.0018, 0, 0.6949], ["O", "4i", 0.4985, 0, 0.3349], ["O", "8j", 0.1554, 0.2513, 0.0772], ["O", "8j", 0.1545, 0.2485, 0.5745]], "relaxed_in": "r²SCAN", "starting_structure": "a guess, made by putting other elements into another crystal's structure, and relaxing or resizing it with learned potentials"}, "ground_state": {"method": "r²SCAN", "program": "our DFT code", "energy_above_hull_meV_per_atom": 0, "magnetic_order": "ferromagnetic"}, "notes_on_the_results": {"notes": ["Within 1.5 eV of the Fermi level the density of states, per eV and atom and averaged over about 0.1 eV, is highest (2.56) at −0.75 eV. It stays above half of that from −0.88 to −0.53 eV. Within 1.5 eV of the Fermi level it is lowest (0.085) at +1.05 eV.", "The remaining notes are on the crystal's structure and ground state.", "Its Eu has a moment of about 6 μB, which marks it as trivalent, or nearly so. The real trivalent ion has no moment in its ground state, since its orbital moment, which is left out here, cancels its spin. r²SCAN also puts its one empty majority-spin 4f level at or just above the Fermi level, which closes any real gap or makes it far too narrow.", "r²SCAN puts europium's filled 4f states too high, which often closes a gap, and then makes its magnetic order unreliable. In that functional the crystal's electrons nearly fill whole bands, so the real one may well be a semiconductor."]}, "run_times": {"this_property": ["Our DFT code, r²SCAN single point with density of states (19 atoms, 336 k-points, 4,800-point k-mesh for the density of states, spin-polarised): 14 min on 16 vCPUs (Intel Xeon)."]}}